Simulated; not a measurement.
{"formula": "Hg2PBrCl", "space_group": "C2/m", "property": "electric field gradients and quadrupole couplings", "method": {"name": "r²SCAN+rVV10", "program": "dft", "known_error": "These runs use's own PAW data, which differ from the ground state's."}, "notes": ["The gradients are for atoms at rest. Vzz is the tensor's principal value of largest size. A coupling is the size of eQVzz/h, for the isotope's tabulated quadrupole moment Q (Stone, IAEA, INDC(NDS)-0833, 2021). A site's number counts its element's sites in the structure's order.", "Spin–orbit coupling is left out, which can move the gradients at and beside Hg. In our tests it moved some heavy elements' by next to nothing, and Bi's in Bi₂Se₃ by over half.", "The remaining notes are on the crystal's structure and ground state.", "The gap in r²SCAN+rVV10 is typically 20 to 30% too narrow, by our tests."], "values": {"sites": {"Hg1": {"Vzz_1e21_V_per_m2": -67.2, "asymmetry": 0.17, "Vzz_axis": "towards a neighbouring P", "isotope": "201Hg", "quadrupole_coupling_size_MHz": 629, "highest_NQR_line_MHz": 316}, "Hg2": {"Vzz_1e21_V_per_m2": -44.0, "asymmetry": 0.19, "Vzz_axis": "along its bonds to Cl and P", "isotope": "201Hg", "quadrupole_coupling_size_MHz": 412, "highest_NQR_line_MHz": 207}, "P": {"Vzz_1e21_V_per_m2": 4.28, "asymmetry": 0.11}, "Br": {"Vzz_1e21_V_per_m2": 9.54, "asymmetry": 0.55, "isotope": "79Br", "quadrupole_coupling_size_MHz": 71.2, "highest_NQR_line_MHz": 37.3}, "Cl": {"Vzz_1e21_V_per_m2": 13.9, "asymmetry": 0.11, "isotope": "35Cl", "quadrupole_coupling_size_MHz": 27.5, "highest_NQR_line_MHz": 13.8}}}, "structure": {"cell": {"a": 8.857, "b": 8.064, "c": 7.735, "beta": 117.53}, "sites": [["Hg", "4e", 0.25, 0.25, 0], ["Hg", "4i", 0.2227, 0, 0.4266], ["P", "4i", 0.139, 0, 0.081], ["Br", "4h", 0, 0.2293, 0.5], ["Cl", "4i", 0.391, 0, 0.7826]], "relaxed_in": "r²SCAN+rVV10", "starting_structure": "a calculated one, made by putting other elements into a structure from the Materials Project or the Crystallography Open Database and relaxing it with the learned potential PET-OMat"}, "ground_state": {"method": "r²SCAN+rVV10", "program": "dft", "energy_above_hull_meV_per_atom": 0, "magnetic_order": "none"}, "notes_on_the_results": {"notes": ["We haven't compared a gradient at Hg1 and Hg2 with measurement, so the known error doesn't cover it."]}, "run_times": {"this_property": ["r²SCAN+rVV10 single point with electric field gradients (10 atoms, 175 k-points): 59 s on 4 vCPUs (Intel Xeon)."]}}